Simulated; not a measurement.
{"formula": "Y2Ir3Ge4", "space_group": "Cmce", "property": "electric field gradients and quadrupole couplings", "method": {"name": "r²SCAN", "program": "dft", "known_error": "These runs use's own PAW data, which differ from the ground state's."}, "notes": ["The gradients are for atoms at rest. Vzz is the tensor's principal value of largest size. A coupling is the size of eQVzz/h, for the isotope's tabulated quadrupole moment Q (Stone, IAEA, INDC(NDS)-0833, 2021). A site's number counts its element's sites in the structure's order.", "Spin–orbit coupling is left out, which can move the gradients at and beside Ir. In our tests it moved some heavy elements' by next to nothing, and Bi's in Bi₂Se₃ by over half."], "caution": "Some of these results are doubtful; see the notes after them.", "structure": {"cell": {"a": 5.697, "b": 14.869, "c": 7.383}, "sites": [["Y", "8f", 0, 0.1105, 0.4093], ["Ir", "4a", 0, 0, 0], ["Ir", "8e", 0.25, 0.2736, 0.25], ["Ge", "8e", 0.25, 0.4411, 0.25], ["Ge", "8f", 0, 0.1817, 0.0296]], "relaxed_in": "r²SCAN", "starting_structure": "a calculated one from the Alexandria database"}, "values": {"sites": {"Y": {"Vzz_1e21_V_per_m2": -4.93, "asymmetry": 0.63}, "Ir1": {"Vzz_1e21_V_per_m2": 14.7, "asymmetry": 0.53, "Vzz_axis": "at 88° to its shortest bond (to Ge)", "isotope": "191Ir", "quadrupole_coupling_size_MHz": 291, "highest_NQR_line_MHz": 152}, "Ir2": {"Vzz_1e21_V_per_m2": 19.8, "asymmetry": 0.27, "Vzz_axis": "at 90° to its shortest bond (to Ge)", "isotope": "191Ir", "quadrupole_coupling_size_MHz": 391, "highest_NQR_line_MHz": 198}, "Ge1": {"Vzz_1e21_V_per_m2": 11.6, "asymmetry": 0.26, "isotope": "73Ge", "quadrupole_coupling_size_MHz": 54.8, "highest_NQR_line_MHz": 9.09}, "Ge2": {"Vzz_1e21_V_per_m2": -3.33, "asymmetry": 0.86, "isotope": "73Ge", "quadrupole_coupling_size_MHz": 15.8, "highest_NQR_line_MHz": 2.47}}}, "ground_state": {"method": "r²SCAN", "program": "dft", "energy_above_hull_meV_per_atom": 58, "magnetic_order": "none"}, "notes_on_the_results": {"notes": ["By Löwdin's projections in the DFT code, Ir1's d orbitals hold 8.08 electrons, and dxy + dx²−y² − (dxz + dyz)/2 − dz² is −0.03, with z along the axis of Vzz; Ir2's d orbitals hold 8.06 electrons, and dxy + dx²−y² − (dxz + dyz)/2 − dz² is −0.04, with z along the axis of Vzz. These counts move charge from anions to cations, so they compare only between sites with like neighbours, and to about 0.03 electron. A positive imbalance makes Vzz more positive, but uneven p orbitals, which aren't counted, often outweigh it.", "The gradient at Ir1 and Ir2 is less sure than the known error says.", "At Y, Ge1 and Ge2, a coarser mesh of k-points may change the gradient by up to a quarter, or by 0.04 × 10²¹ V/m² where it is small.", "Where the asymmetry is near 1, Vzz's sign and axis say little."]}, "run_times": {"this_property": ["r²SCAN single point with electric field gradients (18 atoms, 648 k-points): 2.9 min on 4 vCPUs (Intel Xeon).", "r²SCAN single point with electric field gradients on a coarser k-mesh as a check (18 atoms, 320 k-points): 93 s on 4 vCPUs (Intel Xeon).", "r²SCAN single point (18 atoms, 320 k-points): 33 s on 16 vCPUs (Intel Xeon).", "Together these used 26 vCPU-minutes."]}}